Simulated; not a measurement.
{"formula": "Ba2AgSn", "space_group": "Fm-3m", "property": "orbital make-up of the electronic states", "method": {"name": "r²SCAN, with Löwdin's projections of the states", "program": "our DFT code", "known_error": "In our tests on 61 crystals, our DFT code and VASP agreed within 0.05 eV on a centre and 1 point on a share nine times in ten, but another choice of orbitals often changes a share by 10 to 60% of itself, and typically moves a centre by 0.1 eV, or by 0.3 for an early metal's d and 0.7 for a metal's p."}, "notes": ["Our DFT code projects the states on free atoms' orbitals, made orthogonal by Löwdin's method, and our own script averages over energy, so counts and shares are approximate.", "A shell's centre is the mean energy of the middle 80% of its filled states, over all its element's atoms, and its marks are the means around their 10% and 90% points. Its count includes its share of the bonds, so a formally empty shell has one too.", "Energies are from the Fermi level, and states are counted down to −12 eV, or −17 for Ba 5p, Sn 5s and Sn 5p. A shell may have gaps between its marks, so its centre is a mean and needn't be a level. Weight in a distant band can pull a mark far out, and the centre too.", "Densities of states are of both spins, and are converged to about 5%, except beside narrow peaks and in dips. Those at the Fermi level are averaged over about 0.1 eV, so beside a steep edge they take in its tail.", "The rest of the states lies in shells that aren't named, such as most elements' outer s, or in no orbital, as between the atoms. Most metals' empty p shells aren't projected on, so their neighbours' counts and shares take in part of that weight.", "The empty d shell of Ba is projected on for the shares, and not for the counts.", "The d shell of Ba is wide enough to take in part of the neighbours' states, so its weight at the Fermi level can be too high.", "These states are calculated without spin–orbit coupling, which would split Ba 5p and Sn 5p."], "structure": {"cell": {"a": 8.355}, "sites": [["Ba", "8c", 0.25, 0.25, 0.25], ["Ag", "4a", 0, 0, 0], ["Sn", "4b", 0.5, 0.5, 0.5]], "relaxed_in": "r²SCAN", "starting_structure": "a calculated one from the Alexandria database"}, "values": {"filled_shells": {"Ba 5p": {"electrons_per_atom": 6.0, "centre_eV": -13.68, "lower_mark_eV": -13.9, "upper_mark_eV": -13.5}, "Ag 4d": {"electrons_per_atom": 9.9, "centre_eV": -4.19, "lower_mark_eV": -4.2, "upper_mark_eV": -4.1}, "Sn 5s": {"electrons_per_atom": 1.7, "centre_eV": -6.29, "lower_mark_eV": -6.5, "upper_mark_eV": -5.5}, "Sn 5p": {"electrons_per_atom": 4.0, "centre_eV": -0.71, "lower_mark_eV": -2.7, "upper_mark_eV": -0.1}}, "states_at_the_fermi_level_per_eV_per_atom": 0.88, "mean_states_per_eV_per_atom_in_ranges_from_the_fermi_level": {"−1.5 to 0 eV": 0.82, "−0.3 to 0 eV": 1.06, "0 to 0.3 eV": 0.4, "0 to 1.5 eV": 0.35}, "shares_at_the_fermi_level_percent": {"Sn 5p": 58, "Ba 5d": 30, "Ag 4d": 1, "the rest": 10}, "states_at_the_fermi_level_per_eV_per_atom_of_its_element": {"Ba 5d": 0.53, "Ag 4d": 0.047, "Sn 5s": 0.017, "Sn 5p": 2.03}}, "ground_state": {"method": "r²SCAN", "program": "our DFT code", "energy_above_hull_meV_per_atom": 101, "magnetic_order": "none"}, "notes_on_the_results": {"notes": ["Within 1.5 eV of the Fermi level the density of states, per eV and atom and averaged over about 0.1 eV, is highest (1.28) at −0.65 eV. It stays above half of that from −0.97 to +0.08 eV. Within 1.5 eV of the Fermi level it is lowest (0.024) at +1.00 eV."]}, "run_times": {"this_property": ["Our DFT code, r²SCAN single point with density of states, 2 runs (4 atoms, 8×8×8 k-mesh, 14×14×14 k-mesh for the density of states): 16 to 23 s each on 4 vCPUs.", "Of these, the runs added for the analysis of the shells (methods run: r²SCAN) used 92 vCPU-seconds.", "Of these, the runs added for the analysis of the Fermi level (methods run: r²SCAN) used 64 vCPU-seconds.", "A calculation may also rest on runs that weren't added for it."]}}